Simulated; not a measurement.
{"formula": "Ti2AlC", "space_group": "P6_3/mmc", "property": "the elastic constants, and the bulk, shear and Young's moduli", "method": {"name": "small strains, starting from the crystal as relaxed in BEEF-vdW", "program": "VASP 6.6.1", "run_in": "BEEF-vdW", "as_run": ["VASP strained the relaxed crystal, in BEEF-vdW."], "in_general": "The cell is strained slightly along each independent direction, its atoms are relaxed, and the elastic constants are read from the stresses, in the ground state's own method and magnetic order. The moduli are Hill's means for a dense polycrystal at 0 K. They say how a perfect crystal gives at first, and nothing of when it yields or breaks. Our DFT code, VASP or ABINIT gives the forces and stresses, and our own scripts fit the constants to them. Outside our DFT code they also relax the atoms, and they correct VASP's stress for its cutoff."}, "notes": ["VASP strained the relaxed crystal, in BEEF-vdW."], "values": {"bulk_modulus_in_GPa": 140, "shear_modulus_in_GPa": 115, "Young's_modulus_in_GPa": 271}, "structure": {"cell": {"a": 3.063, "c": 13.72}, "sites": [["Ti", "4f", "1/3", "2/3", 0.5838], ["Al", "2c", "1/3", "2/3", 0.25], ["C", "2a", 0, 0, 0]], "relaxed_in": "BEEF-vdW", "starting_structure": "a calculated one from the Materials Project"}, "notes_on_the_results": {"notes": ["Elastic constants in GPa (atoms relaxed under strains of about 2%, x along a and y in the plane of a and b): C₁₁ = 304, C₁₂ = 62.6, C₁₃ = 62.1, C₃₃ = 276, C₄₄ = 112.", "A polycrystal, by Hill's mean: bulk modulus 140 GPa, shear modulus 115 GPa, Young's modulus 271 GPa, Poisson's ratio 0.18."]}, "run_times": {"this_calculation": ["The learned potential PET-OMat, finite-difference Hessian to precondition DFT's relaxation, 4 runs (8 atoms): 6 to 7 s each on 4 vCPUs (AMD EPYC), summing to 26 s.", "VASP, BEEF-vdW relaxation in a fixed cell for the elastic constants, 4 runs (8 atoms, 2,420 k-points): from 5.6 min (2 steps) to 34 min (3 steps) on 16 vCPUs (AMD EPYC), summing to 63 min.", "Together these used 17 vCPU-hours."]}}